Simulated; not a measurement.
{"material": "amorphous SiO₂/largely crystalline HfO₂ with an oxide layer of 75% V and 25% La", "family": "dipole layers between amorphous silica and largely crystalline hafnia", "design": {"dopant": "La", "codopant": "V", "share": 75}, "added_cations_1e14_per_cm2": {"La": 1.81, "V": 5.44}, "method": "Learned potentials made this structure. NEP89 quenched the two films, and PET-MAD relaxed them, and then, with every mass set to 25 u, melted the middle of the stack at 5000 K, held it at 3200 K for 4.5 ps, cooled it to 1400 K in 9 ps and then to 100 K, and relaxed it. r²SCAN at 500 eV (PAW, Γ point, dipole correction) then relaxed it for up to 12 steps, towards 0.12 eV/Å. Atoms tagged 0 stayed where the potentials put them, and those tagged 2 moved as one body. The undoped stacks' and crystalline oxides' values were calculated beforehand in the DFT code, with the same PAW files. A threshold shift is the vacuum step of a blank, which is the same stack with a layer of HfO₂, less this stack's.", "check_against_measurements": "This method missed its check: for six elements, differences between mean shifts were 0.32 V off, where 0.25 was allowed and predicting no change gives 0.44. That supports a large change's direction, and not its size. The other quantities are unchecked. No measured shift was compared for V.", "limits": "There is no silicon channel, gate metal or fixed charge, and the layer was put at the interface by hand. The potentials have no explicit long-range electrostatics. PET-MAD's energies favour large dipoles more than r²SCAN's do, so it probably exaggerates differences between layers. The slab's free faces can set its gap. The melt's height is fixed by an assumed volume for each oxide, which the added thickness mostly repeats.", "note": "This is one small glass. Its step scatters from glass to glass by 0.6 to 1.2 V, depending on the layer, so only the mean of many is a prediction. A state's shares are as the DFT code divides it among the atoms, and another division would give other shares.", "zero_of_the_shifts": "The blank only adds HfO₂ to HfO₂, which should shift nothing, yet its vacuum step lies 0.26 ± 0.05 V from that of the stack with no layer, for an unknown cause. So the zero of these shifts is unsure by about that much, and those from the blank were mostly more negative than the measured ones.", "threshold_shift_of_all_cells_V": {"mean": -0.343, "standard_error": 0.073, "cells": 127, "mean_from_the_stack_with_no_layer": -0.077}, "r2SCAN": {"vacuum_step_hafnia_less_silica_eV": -1.445, "slab_gap_eV": 2.622, "highest_filled_state_shares": {"Si": 0.03, "O": 0.93, "Hf": 0.0, "V": 0.02, "La": 0.02}, "lowest_empty_state_shares": {"Si": 0.0, "O": 0.25, "Hf": 0.01, "V": 0.73, "La": 0.0}, "threshold_shift_V": -0.396, "largest_force_left_eV_per_angstrom": 0.103, "dopants": {"La": {"effective_coordination_number": 5.07, "oxygen_bond_angstrom": 2.43, "share_of_its_oxygens_on_Si": 0.18, "share_of_its_oxygens_on_Hf": 0.18}, "V": {"effective_coordination_number": 3.88, "oxygen_bond_angstrom": 1.723, "share_of_its_oxygens_on_Si": 0.14, "share_of_its_oxygens_on_Hf": 0.36}}, "Si_O_Si_bridges": 46, "oxygens_on_one_Si": 4, "O_O_bonds": 0}, "structure_from_the_learned_potentials": {"cell_angstrom": [10.5, 10.5, 30.0], "elements": "Si O O O O Si Si O O O Si O Si O O Si Si O Si Si O O O O O O O Si O O Si O O O O O O O Si O Si Si O O Si O Si O O O O Si O O O O Si O O O Si O O Si O O Si O O Si Si Si O O O O Hf O O Hf Hf O O O O O Hf O O O O O Hf O O O Hf O O O O O O Hf O O Hf Hf Hf O O O O O Hf O O Hf Hf Hf O O Hf O O Hf O O O O Hf Hf O O Hf O Hf O Hf Hf O Hf Hf O O V V O V O O O O O O O O La V O O O O O O O V O V La", "tags": "11111010010010001101010101001101001111001001101010010010000111100101101111211121121112111212112221221111212212122111111222222121212211222212222211111111111111111111111111", "positions_angstrom": [[10.203, 3.722, 13.681], [7.288, 8.467, 12.194], [2.883, 8.778, 10.743], [9.188, 10.312, 12.053], [7.496, 1.543, 12.953], [1.683, 9.349, 5.955], [9.134, 6.914, 9.638], [3.358, 4.165, 8.551], [4.925, 0.256, 5.712], [8.787, 8.408, 10.175], [9.61, 0.079, 6.139], [5.833, 0.377, 8.179], [3.535, 2.17, 11.448], [0.012, 7.313, 8.831], [5.95, 8.423, 5.383], [5.747, 9.278, 8.449], [7.913, 2.439, 10.037], [0.778, 4.588, 12.771], [7.364, 8.308, 6.227], [6.192, 1.244, 12.024], [2.105, 6.207, 7.798], [8.801, 4.264, 13.042], [8.967, 1.576, 5.961], [10.102, 2.088, 13.38], [4.511, 8.769, 7.504], [5.719, 8.933, 10.003], [7.072, 8.589, 7.81], [4.584, 9.181, 5.91], [9.238, 2.094, 10.915], [2.71, 0.843, 11.874], [1.116, 0.447, 8.26], [4.953, 2.248, 12.234], [8.209, 4.13, 6.651], [3.106, 8.949, 5.232], [6.723, 5.617, 12.657], [2.192, 8.024, 14.482], [6.752, 1.377, 10.496], [5.502, 10.276, 12.279], [8.014, 2.541, 6.883], [8.266, 6.064, 8.552], [8.815, 8.774, 11.758], [0.682, 6.831, 7.427], [0.907, 7.991, 6.348], [1.203, 9.436, 12.518], [5.852, 8.835, 11.608], [1.533, 2.036, 8.245], [9.038, 1.379, 12.372], [8.243, 2.182, 8.455], [1.479, 5.068, 10.146], [2.145, 10.183, 7.267], [6.48, 2.259, 6.476], [1.94, 10.029, 11.238], [10.131, 0.107, 7.697], [10.202, 5.732, 6.771], [6.202, 5.597, 15.78], [7.892, 6.78, 6.058], [8.597, 5.654, 7.002], [3.987, 2.076, 7.285], [8.492, 9.428, 5.82], [8.951, 5.96, 10.961], [1.902, 4.876, 11.698], [3.739, 6.445, 9.878], [7.456, 3.897, 10.651], [5.31, 1.259, 6.916], [0.48, 10.253, 5.261], [3.684, 1.986, 9.853], [3.064, 2.584, 8.483], [1.212, 10.474, 9.832], [4.791, 7.672, 12.024], [2.675, 5.5, 9.118], [3.436, 7.339, 11.202], [7.979, 4.954, 11.818], [6.833, 2.055, 17.384], [5.916, 5.882, 18.688], [1.932, 9.269, 22.954], [2.895, 3.611, 11.792], [7.162, 9.439, 19.487], [3.696, 7.938, 20.915], [8.93, 9.269, 22.953], [3.648, 9.472, 19.42], [2.008, 6.765, 20.576], [3.682, 8.943, 24.767], [2.031, 8.198, 19.06], [3.525, 2.695, 20.785], [0.064, 0.149, 21.02], [1.928, 1.296, 22.753], [0.106, 4.194, 19.552], [1.765, 5.418, 19.042], [0.078, 6.876, 14.74], [5.431, 4.017, 22.953], [7.116, 5.421, 21.078], [8.932, 4.021, 22.956], [5.424, 6.875, 20.606], [7.171, 7.938, 20.929], [3.681, 1.25, 24.707], [0.18, 6.502, 24.718], [3.683, 10.382, 23.236], [4.023, 10.066, 17.424], [7.181, 6.501, 24.712], [1.932, 4.021, 22.951], [0.196, 5.413, 21.143], [1.66, 2.924, 19.05], [3.726, 0.191, 21.084], [5.368, 1.785, 20.706], [0.184, 3.691, 24.766], [7.248, 0.164, 21.107], [5.431, 7.797, 24.343], [0.18, 10.384, 23.237], [7.271, 4.218, 19.486], [7.18, 3.691, 24.768], [3.803, 4.867, 17.189], [0.18, 8.945, 24.766], [8.929, 1.297, 22.756], [5.417, 3.444, 19.392], [3.399, 3.985, 19.131], [5.688, 7.789, 14.399], [3.759, 5.404, 20.781], [8.912, 1.625, 20.698], [8.959, 6.914, 20.652], [8.93, 7.797, 24.344], [8.932, 6.548, 22.759], [3.682, 6.501, 24.715], [5.43, 2.545, 24.342], [5.429, 1.296, 22.756], [0.181, 1.251, 24.709], [1.835, 1.561, 20.646], [7.179, 8.942, 24.767], [0.271, 7.892, 20.843], [5.429, 6.544, 22.759], [8.759, 0.478, 18.989], [8.931, 2.546, 24.342], [1.93, 7.798, 24.347], [0.119, 2.73, 21.01], [8.929, 8.431, 19.216], [0.181, 5.136, 23.244], [5.432, 9.267, 22.951], [3.682, 5.135, 23.242], [7.182, 1.25, 24.714], [0.324, 9.338, 19.383], [7.182, 5.133, 23.241], [1.93, 6.548, 22.762], [1.931, 2.546, 24.339], [7.182, 10.384, 23.24], [3.681, 3.692, 24.767], [8.934, 3.051, 19.097], [4.963, 1.122, 17.29], [5.718, 6.173, 14.083], [4.313, 7.368, 16.73], [5.108, 5.975, 17.092], [0.2, 9.527, 17.324], [1.913, 0.195, 19.22], [10.099, 9.514, 14.713], [7.218, 2.738, 20.946], [5.072, 0.971, 15.63], [9.452, 1.268, 16.322], [1.784, 0.402, 15.625], [9.806, 7.812, 12.574], [1.934, 5.681, 15.269], [8.088, 0.924, 17.377], [3.893, 2.299, 17.685], [0.278, 4.044, 15.135], [8.962, 5.545, 19.175], [7.294, 9.978, 17.198], [5.437, 8.42, 19.192], [2.507, 6.349, 12.126], [4.168, 5.592, 14.113], [0.236, 0.021, 15.985], [5.56, 0.532, 19.147], [0.492, 8.261, 13.862], [3.929, 9.419, 15.183]]}, "structure_after_r2SCAN": {"cell_angstrom": [10.5, 10.5, 30.0], "elements": "Si O O O O Si Si O O O Si O Si O O Si Si O Si Si O O O O O O O Si O O Si O O O O O O O Si O Si Si O O Si O Si O O O O Si O O O O Si O O O Si O O Si O O Si O O Si Si Si O O O O Hf O O Hf Hf O O O O O Hf O O O O O Hf O O O Hf O O O O O O Hf O O Hf Hf Hf O O O O O Hf O O Hf Hf Hf O O Hf O O Hf O O O O Hf Hf O O Hf O Hf O Hf Hf O Hf Hf O O V V O V O O O O O O O O La V O O O O O O O V O V La", "tags": "11111010010010001101010101001101001111001001101010010010000111100101101111211121121112111212112221221111212212122111111222222121212211222212222211111111111111111111111111", "positions_angstrom": [[10.188, 3.671, 13.658], [7.271, 8.409, 12.177], [2.84, 8.759, 10.729], [9.146, 10.269, 12.067], [7.49, 1.536, 12.941], [1.683, 9.349, 5.955], [9.141, 6.893, 9.637], [3.358, 4.165, 8.551], [4.925, 0.256, 5.712], [8.771, 8.378, 10.174], [9.61, 0.079, 6.139], [5.833, 0.377, 8.179], [3.532, 2.155, 11.435], [0.012, 7.313, 8.831], [5.95, 8.423, 5.383], [5.747, 9.278, 8.449], [7.914, 2.406, 10.032], [0.779, 4.514, 12.749], [7.364, 8.308, 6.227], [6.189, 1.225, 12.018], [2.105, 6.207, 7.798], [8.798, 4.217, 13.014], [8.967, 1.576, 5.961], [10.101, 2.038, 13.365], [4.511, 8.769, 7.504], [5.706, 8.93, 10.002], [7.072, 8.589, 7.81], [4.584, 9.181, 5.91], [9.237, 2.041, 10.905], [2.701, 0.832, 11.863], [1.116, 0.447, 8.26], [4.948, 2.225, 12.222], [8.209, 4.13, 6.651], [3.106, 8.949, 5.232], [6.736, 5.596, 12.595], [2.2, 7.966, 14.409], [6.751, 1.347, 10.494], [5.514, 10.252, 12.286], [8.014, 2.541, 6.883], [8.266, 6.064, 8.552], [8.797, 8.734, 11.755], [0.682, 6.831, 7.427], [0.907, 7.991, 6.348], [1.169, 9.436, 12.499], [5.841, 8.81, 11.603], [1.533, 2.036, 8.245], [9.026, 1.339, 12.364], [8.243, 2.182, 8.455], [1.464, 5.054, 10.124], [2.145, 10.183, 7.267], [6.48, 2.259, 6.476], [1.918, 10.024, 11.225], [10.131, 0.107, 7.697], [10.202, 5.732, 6.771], [6.252, 5.559, 15.721], [7.892, 6.78, 6.058], [8.597, 5.654, 7.002], [3.987, 2.076, 7.285], [8.492, 9.428, 5.82], [8.99, 5.914, 10.945], [1.886, 4.848, 11.675], [3.731, 6.437, 9.891], [7.465, 3.864, 10.634], [5.31, 1.259, 6.916], [0.48, 10.253, 5.261], [3.686, 1.969, 9.843], [3.064, 2.584, 8.483], [1.198, 10.477, 9.826], [4.749, 7.681, 12.02], [2.675, 5.5, 9.118], [3.399, 7.332, 11.205], [7.994, 4.923, 11.788], [6.779, 2.046, 17.217], [5.924, 5.921, 18.585], [1.898, 9.313, 22.826], [2.906, 3.606, 11.761], [7.126, 9.471, 19.361], [3.656, 7.978, 20.803], [8.897, 9.313, 22.825], [3.613, 9.499, 19.305], [1.974, 6.799, 20.452], [3.648, 8.987, 24.639], [1.998, 8.225, 18.941], [3.497, 2.728, 20.646], [0.018, 0.198, 20.889], [1.894, 1.341, 22.625], [0.075, 4.229, 19.428], [1.738, 5.451, 18.919], [0.067, 6.84, 14.722], [5.397, 4.062, 22.825], [7.09, 5.466, 20.957], [8.898, 4.065, 22.828], [5.391, 6.921, 20.495], [7.136, 7.984, 20.811], [3.647, 1.294, 24.579], [0.146, 6.546, 24.589], [3.649, 10.426, 23.108], [3.978, 10.081, 17.302], [7.148, 6.545, 24.584], [1.899, 4.065, 22.823], [0.168, 5.453, 21.014], [1.63, 2.953, 18.916], [3.719, 0.231, 20.956], [5.345, 1.808, 20.568], [0.15, 3.735, 24.638], [7.201, 0.214, 20.976], [5.397, 7.841, 24.215], [0.146, 10.428, 23.109], [7.242, 4.249, 19.372], [7.146, 3.736, 24.64], [3.79, 4.915, 17.092], [0.147, 8.989, 24.638], [8.895, 1.342, 22.628], [5.395, 3.461, 19.247], [3.372, 4.013, 19.004], [5.721, 7.74, 14.335], [3.734, 5.438, 20.655], [8.873, 1.667, 20.566], [8.924, 6.953, 20.524], [8.897, 7.842, 24.215], [8.899, 6.593, 22.631], [3.649, 6.545, 24.587], [5.397, 2.59, 24.214], [5.395, 1.34, 22.628], [0.147, 1.295, 24.581], [1.802, 1.608, 20.513], [7.146, 8.986, 24.639], [0.241, 7.932, 20.734], [5.395, 6.588, 22.631], [8.691, 0.527, 18.852], [8.898, 2.59, 24.214], [1.896, 7.842, 24.218], [0.085, 2.775, 20.885], [8.899, 8.47, 19.107], [0.148, 5.18, 23.116], [5.398, 9.312, 22.822], [3.648, 5.179, 23.113], [7.148, 1.294, 24.585], [0.295, 9.37, 19.276], [7.148, 5.177, 23.113], [1.896, 6.593, 22.634], [1.898, 2.59, 24.21], [7.149, 10.428, 23.111], [3.647, 3.736, 24.638], [8.899, 3.08, 18.971], [4.924, 1.13, 17.149], [5.751, 6.126, 14.036], [4.403, 7.414, 16.642], [5.134, 5.992, 16.994], [0.189, 9.596, 17.233], [1.889, 0.224, 19.112], [10.058, 9.462, 14.663], [7.184, 2.784, 20.831], [5.033, 0.96, 15.486], [9.398, 1.28, 16.16], [1.745, 0.42, 15.472], [9.803, 7.769, 12.549], [1.939, 5.602, 15.187], [8.039, 0.924, 17.226], [3.853, 2.309, 17.543], [0.237, 4.024, 15.111], [8.936, 5.584, 19.056], [7.264, 9.968, 17.067], [5.4, 8.451, 19.08], [2.464, 6.329, 12.111], [4.195, 5.558, 14.061], [0.203, 0.049, 15.862], [5.532, 0.56, 19.001], [0.481, 8.218, 13.838], [3.917, 9.393, 15.072]]}, "run_times": ["melt and quench of 2 cells with the learned potential PET-MAD, 64 runs (170 atoms): 3,049 to 9,246 s each on 4 vCPUs (AMD EPYC).", "r²SCAN relaxation, 128 runs (170 atoms): 120 to 1,245 s each on 16 vCPUs (AMD EPYC, Intel Xeon).", "HSE06 single point, 4 runs (170 atoms): 857 to 1,393 s each on 16 vCPUs (AMD EPYC, Intel Xeon)."]}